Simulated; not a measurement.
{"formula": "Rb4SrU3S12", "space_group": "Im-3m", "property": "refractive index and optical absorption", "method": {"name": "r²SCAN+rVV10 by independent particles, moved to HSE06's gap, without excitons, local fields, phonons or spin–orbit coupling", "program": "dft", "known_error": "In our tests on 54 crystals with direct gaps over 1.2 eV, it missed the refractive index measured below the gap by 3% on average, while Abbe numbers were about a quarter too high, and absorption near the edge was often only half the measured."}, "notes": ["The onsets share the error of HSE06's gap. In our three tests on gaps that end in an empty f level, HSE06 without spin–orbit coupling lay 0 to 1.1 eV above the measured optical gap.", "The remaining notes are on the crystal's structure and ground state.", "The ground state's two gaps alone don't show whether spin–orbit coupling has inverted the bands.", "With spin–orbit coupling a gap in r²SCAN+rVV10 is usually too narrow, unless the bands are inverted, so it needn't be nearer the real one than the gap without."], "caution": "Some of these results are doubtful; see the notes after them.", "values": {"refractive_index_at_long_wavelengths": 2.85, "electronic_permittivity": 8.12, "refractive_index_at_589_nm": 2.16, "abbe_number": null, "onset_of_direct_absorption_at_1_per_μm_eV": 1.36, "onset_above_band_gap_eV": 0.03, "onset_of_direct_absorption_at_10_per_μm_eV": 1.43, "direct_absorption_at_589_nm_per_μm": 33, "efficiency_of_an_ideal_solar_cell_0.5_μm_thick_by_direct_absorption_percent": 32.6}, "structure": {"cell": {"a": 10.465}, "sites": [["Rb", "8c", 0.25, 0.25, 0.25], ["Sr", "2a", 0, 0, 0], ["U", "6b", 0, 0.5, 0.5], ["S", "12d", 0.25, 0, 0.5], ["S", "12e", 0.269, 0, 0]], "relaxed_in": "r²SCAN+rVV10", "starting_structure": "a calculated one from the Alexandria database"}, "ground_state": {"method": "r²SCAN+rVV10", "program": "dft", "energy_above_hull_meV_per_atom": 76, "magnetic_order": "none"}, "notes_on_the_results": {"notes": ["Every transition is moved up by 0.67 eV, which makes the least direct gap 1.36 eV, as in HSE06. The band gap in HSE06 is 1.33 eV, and without phonons nothing is absorbed between the two. The calculated cell is nearly 4 copies of a smaller one, whose bands it folds together, so the least direct gap here may be an indirect gap of that smaller cell.", "The transition across r²SCAN+rVV10's least direct gap, at Γ in this cell's folded zone, is weak: its Kane energy 2|p|²/m is 0.38 eV, as a mean over polarisations. Several states lie at each end, and the Kane energy is summed over those at one end. The first transition at that point whose mean Kane energy is 1 eV or more lies 0.47 eV higher. But absorption is strong just above that gap, so the transition across the least direct gap doesn't describe the edge.", "Up to 8 eV, the mean ε₂, smoothed by 0.1 eV, has 5 peaks, of which the lowest in energy and the most prominent are 10 at 1.6 eV, 3.2 at 3.1 eV, 7.6 at 4.6 eV and 6.0 at 5.7 eV.", "Light of 589 nm lies above the direct gap, so the index there is the real part of a complex one, which we haven't tested and which can change fast with the wavelength. The index doesn't rise from 656 nm to 486, where it is 2.82 and 1.95, so it has no Abbe number.", "Sunlight (AM1.5G) offers 35.3 mA/cm² above the band gap of 1.33 eV, of which a film 500 nm thick on a mirror, with no reflection at its front, absorbs 34.4. With only the radiative loss of a perfect absorber with that gap, a film's efficiency would be 32.6%.", "With an empty 5f shell, the real absorption can begin far under HSE06's gap. UO₃'s begins about 1 eV under it (Wei et al., Chem. Sci. 16, 6744, 2025), and uranyl salts absorb from 2.5 eV (Skrodzki et al., Sci. Rep. 8, 11629, 2018), though our HSE06 gives UO₂F₂ a gap of 5.0 eV. If p, d or f levels of uranium form a band edge, spin–orbit coupling mixes them, which can brighten a weak or forbidden transition, though not one that parity forbids. r²SCAN+rVV10 misplaces the f levels of uranium, so the transitions from or to them are unreliable.", "Spin–orbit coupling, which is left out, narrows the band gap by 0.45 eV, and may move the onsets by as much. A solar cell's efficiency could be far from this one.", "The remaining notes are on the crystal's structure and ground state.", "At its size, the gap in r²SCAN+rVV10 is typically 20 to 40% too narrow, by our tests, and can be under half the real one."]}, "run_times": {"this_property": ["HSE06 single point with band energies (20 atoms, 3×3×3 k-mesh, bands at 3 k-points): 2.4 min on 16 vCPUs (Intel Xeon).", "r²SCAN+rVV10 single point with independent-particle optics (20 atoms, 4×4×4 k-mesh, 223 bands, k·p interpolation between the k-points): 1.9 min on 4 vCPUs (Intel Xeon).", "r²SCAN+rVV10 single point with independent-particle optics (20 atoms, 4×4×4 k-mesh, 1 k-point for the optics, 73 empty bands): 71 s on 4 vCPUs (Intel Xeon).", "Together these used 51 vCPU-minutes."]}}